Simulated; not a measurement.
{"formula": "ZnGaAsS", "space_group": "R3m", "property": "point defect", "of": {"defect": "interstitial H"}, "method": {"name": "r²SCAN supercell at one k-point, searched from several starting structures in PBEsol, corrected for its size, and set against HSE06's band edges", "program": "VASP 6.6.1, with our DFT code for the band edges and the permittivity, and pydefect 0.10.1 for the correction", "known_error": "Hydrogen's levels were 0.07 eV from measured ones on average in eight semiconductors; formation energies were 0.5 eV off for Schottky and Frenkel pairs, nearly all in halides, and a like calculation of neutral oxygen vacancies was 0.8 eV off."}, "notes": ["Charges from +1 to −1 were calculated, in a supercell of 48 atoms whose images lie 10.4 Å apart. There, at one mean-value k-point, away from Γ, VASP relaxed twelve defect structures with PBEsol, and then, with r²SCAN, the best at each charge that the defect held. A relaxation stops, often at its first step in the second functional, once it is predicted to gain under 4 meV more in the first or 8 meV in the second, and that gain is counted. One that runs out of steps may have up to 50 meV left. The size correction (after Kumagai and Oba) uses a static permittivity of 10.7 to 11.1 by axis.", "H₂ is taken as no richer than at 1000 K and 1 bar, and all else is at 0 K. Steam and hydrogen's other gaseous compounds are counted only as solids at 0 K, so in a crystal that hydrogen reduces easily the true formation energy is higher.", "Only its likeliest places were calculated, so a lower one may have been missed. Only the nearest neighbours are listed, so longer bonds may be left out.", "The remaining notes are on the crystal's structure and ground state.", "The gap in r²SCAN is typically 20 to 30% too narrow, by our tests."], "caution": "Some of these results are doubtful; see the notes after them.", "values": {"host_band_gap_eV": 1.92, "stable_charges": [1, -1], "transition_levels": [{"charges": "+1/-1", "above_valence_band_eV": 1.12, "below_conduction_band_eV": 0.8}], "formation_energy_with_fermi_level_at_valence_band_top_eV": {"+1": 1.08, "-1": 3.31}, "formation_energy_with_fermi_level_in_mid_gap_eV": 2.04, "growth_for_these_energies": {"favours_the_defect": "most", "chemical_potentials_from_elements_at_0_K_eV": {"H": -0.71}, "in_equilibrium_with": ["H₂ gas at 1000 K and 1 bar"]}}, "structure": {"cell": {"a": 3.922, "c": 19.163}, "sites": [["Zn", "3a", 0, 0, 0], ["Ga", "3a", 0, 0, 0.4974], ["As", "3a", 0, 0, 0.8732], ["S", "3a", 0, 0, 0.3748]], "relaxed_in": "r²SCAN", "starting_structure": "a calculated one, made by putting other elements into a structure from the Materials Project or the Crystallography Open Database and relaxing it with the learned potential PET-OMat"}, "ground_state": {"method": "r²SCAN", "program": "our DFT code", "energy_above_hull_meV_per_atom": 40, "magnetic_order": "none"}, "notes_on_the_results": {"notes": ["Aligned by the mean electrostatic potential, HSE06's valence-band top lies 0.21 eV below r²SCAN's, and its conduction-band bottom 0.23 eV above r²SCAN's, whose gap is 1.48 eV with the supercell's settings. Unless it is said below, a deep level stays put while those edges move, so its depth changes by that edge's shift.", "The level (+1/−1) takes more than one electron at once (negative U), and there the charge 0 lies 0.64 eV higher with its electron self-trapped (and its self-interaction taken out).", "At a charge of +1, it has 1 As at 1.55 Å. At a charge of −1, it has 1 Zn at 1.76 Å and 1 Ga at 1.80 Å.", "These further numbers aren't settled. The distortion that traps the electron costs 0.66 eV, so that its light would peak at 1.10 eV.", "With the Fermi level at the valence-band top, the formation energy is 2.84 eV at a charge of 0. By these runs that charge is never stable."]}, "run_times": {"this_property": ["Our DFT code, r²SCAN single point (4 atoms, 108 k-points): 7 s on 4 vCPUs (Intel Xeon).", "Our DFT code, HSE06 single point with band energies (4 atoms, 196 k-points, bands at 1 k-point): 32 s on 16 vCPUs (AMD EPYC).", "Our DFT code, r²SCAN single point with band energies (4 atoms, 256 k-points, bands at 4 k-points): 6 s on 4 vCPUs (AMD EPYC).", "Our DFT code, r²SCAN DFPT Γ-point phonons, permittivity and Born charges with their ground state (4 atoms, 256 k-points, 864-point k-mesh for the density and further k-points of its own for the field's response): 91 s on 4 vCPUs (AMD EPYC).", "pydefect, finite-size charge corrections, 16 runs: 2 to 4 s each on 4 vCPUs (AMD EPYC), summing to 44 s.", "Its runs, timed or not, include those on the perfect crystal, and any on an element, but not those behind its hull of competing phases."]}}